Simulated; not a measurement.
{"formula": "K2NaErBr6", "space_group": "P2_1/c", "property": "electric field gradients and quadrupole couplings", "method": {"name": "r²SCAN+rVV10", "program": "our DFT code", "known_error": "In our tests on 74 crystals, 83 quadrupole couplings of various elements lay typically 10% from the measured ones, and within 25% four times in five, though small ones can be far off."}, "notes": ["The gradients are for atoms at rest. Vzz is the tensor's principal value of largest size. A coupling is the size of eQVzz/h, for the isotope's tabulated quadrupole moment Q (Stone, IAEA, INDC(NDS)-0833, 2021). A site's number counts its element's sites in the structure's order.", "Any hyperfine field from the 4f moments of Er is left out.", "The remaining notes are on the crystal's structure and ground state.", "Er is calculated as trivalent, with its 4f electrons held in the core, so their moment and levels are left out. Its PAW file is pslibrary's, regenerated with an added f projector that was set by agreement with VASP.", "The gap in r²SCAN+rVV10 is usually too narrow, but the 4f levels that are left out, above all Pr's and Tb's, can really lie inside a wide gap, and make the real one narrower still."], "structure": {"cell": {"a": 7.385, "b": 7.944, "c": 12.977, "beta": 123.92}, "sites": [["K", "4e", 0.2171, 0.0862, 0.7495], ["Na", "2a", 0, 0, 0], ["Er", "2d", 0.5, 0, 0.5], ["Br", "4e", 0.1408, 0.1843, 0.448], ["Br", "4e", 0.2698, 0.7025, 0.4472], ["Br", "4e", 0.3638, 0.0252, 0.2553]], "relaxed_in": "r²SCAN+rVV10", "starting_structure": "a calculated one from the Alexandria database"}, "values": {"sites": {"K": {"Vzz_1e21_V_per_m2": -0.7, "asymmetry": 0.36, "isotope": "39K", "quadrupole_coupling_size_MHz": 1.02, "highest_NQR_line_MHz": 0.519}, "Na": {"Vzz_1e21_V_per_m2": 0.168, "asymmetry": 0.79, "isotope": "23Na", "quadrupole_coupling_size_MHz": 0.422, "highest_NQR_line_MHz": 0.232}, "Er": {"Vzz_1e21_V_per_m2": null}, "Br1": {"Vzz_1e21_V_per_m2": 8.77, "asymmetry": 0.16, "Vzz_axis": "towards a neighbouring Er", "isotope": "79Br", "quadrupole_coupling_size_MHz": 65.4, "highest_NQR_line_MHz": 32.9}, "Br2": {"Vzz_1e21_V_per_m2": 9.89, "asymmetry": 0.29, "Vzz_axis": "towards a neighbouring Er", "isotope": "79Br", "quadrupole_coupling_size_MHz": 73.8, "highest_NQR_line_MHz": 37.4}, "Br3": {"Vzz_1e21_V_per_m2": 9.03, "asymmetry": 0.4, "Vzz_axis": "towards a neighbouring Er", "isotope": "79Br", "quadrupole_coupling_size_MHz": 67.4, "highest_NQR_line_MHz": 34.6}}}, "ground_state": {"method": "r²SCAN+rVV10", "program": "our DFT code", "energy_above_hull_meV_per_atom": 0, "magnetic_order_without_4f_moments": "none"}, "notes_on_the_results": {"notes": ["In 10²¹ V/m², Vzz comes out as +1.73 (asymmetry 0.40) at Er. That isn't given as a value, since the 4f electrons are frozen as a round shell, which leaves out their own gradient.", "By Löwdin's projections, Br1's p orbital along the axis of Vzz holds 1.80 electrons, and the two across it 1.89 each on average; Br2's p orbital along the axis of Vzz holds 1.79 electrons, and the two across it 1.90 each on average; Br3's p orbital along the axis of Vzz holds 1.79 electrons, and the two across it 1.89 each on average. These counts move charge from anions to cations, so they compare only between sites with like neighbours, and to about 0.03 electron. In our tests an imbalance of under 0.2 electron followed the gradient poorly."]}, "run_times": {"this_property": ["Our DFT code, r²SCAN+rVV10 single point with electric field gradients (20 atoms, 72 k-points): 16 s on 16 vCPUs (Intel Xeon).", "Our DFT code, r²SCAN+rVV10 single point (20 atoms, 72 k-points): 25 s on 16 vCPUs (Intel Xeon).", "Together these used 11 vCPU-minutes."]}}